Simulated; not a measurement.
{"formula": "Bi2NiF8", "space_group": "C2/m", "property": "refractive index and optical absorption", "method": {"name": "r²SCAN+U+rVV10 by independent particles, moved to HSE06's gap, without excitons, local fields, phonons or spin–orbit coupling", "program": "dft", "known_error": "We have no test on magnets, and in our tests on 54 other crystals with direct gaps over 1.2 eV, it missed the refractive index measured below the gap by 3% on average."}, "notes": ["In a magnet one shift for all transitions is crude, and those within an ion's own shell, which colour many such crystals, are missing. Local fields would lower the index and the absorption most for light polarised perpendicular to its layers. In our tests on four layered semiconductors, that index less the one within the layers was 0.2 to 0.6 too high, so a large birefringence may be half the real one, and a small one many times too small or of the wrong sign. If p, d or f levels of Bi form a band edge, spin–orbit coupling mixes them, which can brighten a weak or forbidden transition, though not one that parity forbids, and can shrink the spread between polarisations.", "Spin–orbit coupling, which is left out, narrows the band gap by an estimated 0.28 eV, and may move the onsets by as much.", "The onsets share the error of HSE06's gap. In our tests on 44 magnetic insulators of 3d metals, HSE06 missed the measured gap, mostly an edge of absorption, by 0.7 eV on average, and was usually too wide.", "The remaining notes are on the crystal's structure and ground state.", "In our tests on five chlorides and bromides, the gap in r²SCAN with a U was up to 1.5 eV too narrow. We have tested no fluoride, whose gap may be several eV too narrow.", "With spin–orbit coupling a gap in r²SCAN+U+rVV10 is usually too narrow, so it needn't be nearer the real one than the gap without.", "r²SCAN+U+rVV10 can choose the wrong magnetic order, or give one to a crystal that really has none."], "values": {"refractive_index_at_long_wavelengths": 1.78, "electronic_permittivity": 3.18, "refractive_index_at_589_nm": 1.81, "refractive_index_at_589_nm_by_polarisation": {"at 43° from c": 1.75, "at 33° from a": 1.82, "along b": 1.85}, "birefringence_at_long_wavelengths": 0.091, "birefringence_at_589_nm": 0.093, "abbe_number": 46, "onset_of_direct_absorption_at_1_per_μm_eV": 5.63, "onset_above_band_gap_eV": 0.16, "onset_of_direct_absorption_at_10_per_μm_eV": 6.72, "direct_absorption_at_589_nm_per_μm": 0, "efficiency_of_an_ideal_solar_cell_0.5_μm_thick_by_direct_absorption_percent": 0.0}, "structure": {"cell": {"a": 13.576, "b": 3.599, "c": 5.748, "beta": 80.25}, "sites": [["Bi", "4i", 0.3343, 0, 0.6919], ["Ni", "2a", 0, 0, 0], ["F", "4i", 0.0954, 0, 0.4974], ["F", "4i", 0.145, 0, 0.0153], ["F", "4i", 0.2865, 0, 0.3305], ["F", "4i", 0.4925, 0, 0.7924]], "relaxed_in": "r²SCAN+U+rVV10 (U = 2.4 eV on Ni)", "starting_structure": "a calculated one from the Alexandria database"}, "ground_state": {"method": "r²SCAN+U+rVV10", "program": "dft", "energy_above_hull_meV_per_atom": 113, "magnetic_order": "antiferromagnetic"}, "notes_on_the_results": {"notes": ["Every transition is moved up by 1.11 eV, which makes the least direct gap 5.50 eV, as in HSE06. The band gap in HSE06 is 5.47 eV, and without phonons nothing is absorbed between the two.", "The transition across r²SCAN+U+rVV10's least direct gap is forbidden or nearly so: its Kane energy 2|p|²/m is under 0.01 eV. The first transition at that point whose mean Kane energy is 1 eV or more lies 1.68 eV higher.", "Some polarisation reaches 1 per μm at 5.60 eV, and at 5.71 eV all of them do, a spread of 0.11 eV. The first polarisation lies at 4° from a and the last nearly perpendicular to the ab plane, 85° apart.", "Up to 13 eV, the mean ε₂, smoothed by 0.1 eV, has peaks of 5.0 at 7.8 eV and 5.4 at 9.4 eV."]}, "run_times": {"this_property": ["HSE06 single point with band energies (22 atoms, 24 k-points, bands at 8 k-points, spin-polarised): 68 s on 16 vCPUs (AMD EPYC).", "r²SCAN+U+rVV10 single point with independent-particle optics (22 atoms, 192 k-points, 176 bands, k·p interpolation between the k-points, spin-polarised): 1.7 min on 16 vCPUs (AMD EPYC).", "r²SCAN+U+rVV10 single point with independent-particle optics (22 atoms, 192 k-points, 1 k-point for the optics, 47 empty bands, spin-polarised): 99 s on 16 vCPUs (Intel Xeon).", "Together these used 72 vCPU-minutes."]}}